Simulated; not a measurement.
{"formula": "Na2SrInF8", "space_group": "Pmmm", "property": "relaxed structure and formation energy", "method": {"name": "r²SCAN", "program": "dft", "known_error": "On oxides and halides in our tests, it missed measured formation enthalpies by 0.07 eV per atom and volumes by 1% on average. Its competing phases and elements may have used any of our builds. Put on one zero, their energies agreed within 0.13 meV per atom in nine of ten, but about one magnetic run in fifty ended in another state."}, "notes": ["A learned potential took the relaxation's first steps, and DFT finished it. No distortion of lower symmetry was looked for, except any that an order of spins or orbitals brings, so the crystal may be unstable against one.", "The hull is built from a list of measured and predicted phases of these elements, in the same method. Most of those were relaxed by a learned potential and then loosely by DFT, which in a few left the potential's cell as it was.", "The states at the Fermi level are averaged over about 0.1 eV.", "A label such as F1 counts that element's sites, in the structure's order.", "The formation energy is relative to bcc Na, fcc Sr (ferromagnetic in r²SCAN, unlike the real metal; the moments lower that metal by about 8 meV per Sr atom), tetragonal In and F₂ molecules.", "Our list of phases has no other structure of this formula, so none was compared.", "r²SCAN can give a metal moments that are too large, or that the real one lacks, and can choose the wrong order."], "caution": "Some of these results are doubtful; see the notes after them.", "values": {"formation_energy_eV_per_atom": -2.94, "energy_above_hull_meV_per_atom": 82, "cohesive_energy_eV_per_atom": 4.05, "band_gap_eV": 0.0, "states_at_fermi_level_per_eV_per_atom": 0.33, "unenhanced_sommerfeld_coefficient_mJ_per_K2_per_mol_of_atoms": 0.78, "density_g_per_cm3": 4.1, "volume_Å3_per_atom": 13.5, "magnetic_order": "ferromagnetic", "kind_of_order_is_decided_in_this_method": false, "net_moment_μB_per_formula_unit": 1.0, "dimensions_of_bonding": 3, "is_polar": false, "nearest_neighbours_Å": {"In–F": 2.11, "F–F": 2.31, "Na–F": 2.35, "Sr–F": 2.44}, "neighbours": {"Na": "8 F (2 at 2.35, 2 at 2.36 and 4 at 2.42 Å) [NaF₈ cube]", "Sr": "8 F (4 at 2.44 and 4 at 2.51 Å) [SrF₈ cube]", "In": "8 F (4 at 2.11 and 4 at 2.32 Å) [InF₈ cube]", "F1": "2 Na at 2.36 Å and 2 Sr at 2.44 Å", "F2": "1 F at 2.31 Å, 2 In at 2.32 Å and 2 Na at 2.35 Å", "F3": "1 In at 2.11 Å, 2 Na at 2.42 Å and 1 Sr at 2.51 Å"}, "shortest_distances_of_other_pairs_Å": {"Na–Na": 3.67, "Na–In": 3.78, "Sr–In": 3.85, "Na–Sr": 3.87}, "lowest_mixture_of_other_formulas": [{"formula": "Na3InF6", "space_group": "P2_1/c", "share_of_atoms": 0.556, "formation_energy_eV_per_atom": -2.945, "structure_is_from": "the Materials Project"}, {"formula": "Sr2InF7", "space_group": "P2_1/c", "share_of_atoms": 0.278, "formation_energy_eV_per_atom": -3.703, "structure_is_from": "the Materials Project"}, {"formula": "F2", "space_group": "C2/c", "share_of_atoms": 0.083, "formation_energy_eV_per_atom": -0.048, "structure_is_from": "the Materials Project"}, {"formula": "SrF2", "space_group": "Fm-3m", "share_of_atoms": 0.083, "formation_energy_eV_per_atom": -4.24, "structure_is_from": "the Materials Project"}], "energy_above_that_mixture_meV_per_atom": 82}, "structure": {"cell": {"a": 4.017, "b": 5.24, "c": 7.695}, "sites": [["Na", "2q", 0, 0, 0.2615], ["Sr", "1f", 0.5, 0.5, 0], ["In", "1h", 0.5, 0.5, 0.5], ["F", "2m", 0, 0.237, 0], ["F", "2n", 0, 0.2798, 0.5], ["F", "4v", 0.5, 0.2568, 0.2812]], "relaxed_in": "r²SCAN", "before_relaxation": {"source": "a calculated one from the Alexandria database", "space_group": "Pmmm", "cell": {"a": 3.99, "b": 5.516, "c": 7.795}, "sites": [["Na", "2q", 0, 0, 0.2602], ["Sr", "1f", 0.5, 0.5, 0], ["In", "1h", 0.5, 0.5, 0.5], ["F", "2m", 0, 0.2404, 0], ["F", "2n", 0, 0.2792, 0.5], ["F", "4v", 0.5, 0.2624, 0.281]]}}, "notes_on_the_results": {"notes": ["Through its 8 F, Na shares edges with 4 Na, 4 Sr and 4 In. Through its 8 F, Sr shares edges with 8 Na, 2 Sr and 2 In. Through its 8 F, In shares edges with 8 Na, 2 Sr and 2 In.", "The magnetic order is undecided, since the lowest states are too close to rank with confidence.", "Its Fermi level lies about 0.3 eV below a gap of about 5.3 eV, with 1 hole between them for every 12 atoms. The crystal's carriers and moments are those of holes in its anions' p bands. A functional without exact exchange spreads such holes too far, and so can a hybrid on the same symmetric structure. A real crystal would probably trap them, on single anions or in bonds between two, and not be a magnetic metal."]}, "run_times": {"relaxation_and_ground_state": ["The learned potential PET-MAD, first guess at the structure, which DFT may not use (12 atoms): 15 s on 4 vCPUs (AMD EPYC).", "r²SCAN single point, 14 runs (12 atoms): from 9 s (180 k-points, light settings) to 33 s (180 k-points, spin-polarised, light settings) on 4 vCPUs (Intel Xeon), summing to 4.5 min.", "r²SCAN single point, 23 runs (spin-polarised): from 6 s to 42 s (both of those: 24 atoms, 100 k-points, light settings) on 16 vCPUs, summing to 5.8 min.", "r²SCAN relaxation, 5 runs (spin-polarised): from 13 s (12 atoms, 540 k-points, 5 steps) to 2.1 min (24 atoms, 128 k-points, 9 steps) on 16 vCPUs, summing to 3.9 min.", "r²SCAN single point with band energies, 2 runs (12 atoms, 540 k-points, spin-polarised): 8 s (bands at 8 k-points) and 22 s (bands at 250 k-points) on 16 vCPUs.", "Together these used 3.0 vCPU-hours."]}}